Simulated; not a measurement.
{"formula": "MgNi(TeO3)2", "space_group": "C2/c", "property": "refractive index and optical absorption", "method": {"name": "r²SCAN+U by independent particles, moved to HSE06's gap, without excitons, local fields, phonons or spin–orbit coupling", "program": "dft", "known_error": "We have no test on magnets, and in our tests on 54 other crystals with direct gaps over 1.2 eV, it missed the refractive index measured below the gap by 3% on average."}, "notes": ["In a magnet one shift for all transitions is crude, and those within an ion's own shell, which colour many such crystals, are missing. If p, d or f levels of Te form a band edge, spin–orbit coupling mixes them, which can brighten a weak or forbidden transition, though not one that parity forbids, and can shrink the spread between polarisations.", "The onsets share the error of HSE06's gap. In our tests on 44 magnetic insulators of 3d metals, HSE06 missed the measured gap, mostly an edge of absorption, by 0.7 eV on average, and was usually too wide.", "The remaining notes are on the crystal's structure and ground state.", "In our tests on oxides of divalent Mn or Ni, the gap in r²SCAN with a U was mostly too narrow, by up to 1.8 eV.", "r²SCAN+U can choose the wrong magnetic order, or give one to a crystal that really has none."], "values": {"refractive_index_at_long_wavelengths": 2.15, "electronic_permittivity": 4.63, "refractive_index_at_589_nm": 2.22, "refractive_index_at_589_nm_by_polarisation": {"along b": 2.17, "at 18° from c": 2.2, "at 14° from a": 2.31}, "birefringence_at_long_wavelengths": 0.126, "birefringence_at_589_nm": 0.14, "abbe_number": 22, "onset_of_direct_absorption_at_1_per_μm_eV": 4.07, "onset_above_band_gap_eV": 0.26, "onset_of_direct_absorption_at_10_per_μm_eV": 4.38, "direct_absorption_at_589_nm_per_μm": 0, "efficiency_of_an_ideal_solar_cell_0.5_μm_thick_by_direct_absorption_percent": 0.0}, "structure": {"cell": {"a": 9.406, "b": 10.606, "c": 4.995, "beta": 94.17}, "sites": [["Mg", "4e", 0, 0.2295, 0.25], ["Ni", "4e", 0, 0.9235, 0.25], ["Te", "8f", 0.1908, 0.3763, 0.709], ["O", "8f", 0.1066, 0.3539, 0.0324], ["O", "8f", 0.1208, 0.0817, 0.1152], ["O", "8f", 0.1392, 0.2035, 0.5883]], "relaxed_in": "r²SCAN+U (U = 2.4 eV on Ni)", "starting_structure": "a calculated one from the Alexandria database"}, "ground_state": {"method": "r²SCAN+U", "program": "dft", "energy_above_hull_meV_per_atom": 138, "magnetic_order": "antiferromagnetic"}, "notes_on_the_results": {"notes": ["Every transition is moved up by 0.90 eV, which makes the least direct gap 3.90 eV, as in HSE06. The band gap in HSE06 is 3.81 eV, and without phonons nothing is absorbed between the two.", "The transition across r²SCAN+U's least direct gap is forbidden or nearly so: its Kane energy 2|p|²/m is under 0.01 eV. The first transition at that point whose mean Kane energy is 1 eV or more lies 1.01 eV higher.", "Some polarisation reaches 1 per μm at 4.01 eV, and at 4.22 eV all of them do, a spread of 0.22 eV. The first polarisation lies at 30° from a and the last at 18° from c, 82° apart.", "Up to 11 eV, the mean ε₂, smoothed by 0.1 eV, has a peak of 5.9 at 7.0 eV."]}, "run_times": {"this_property": ["HSE06 single point with band energies (40 atoms, 18 k-points, bands at 7 k-points, spin-polarised): 1.7 min on 32 vCPUs (AMD EPYC).", "r²SCAN+U single point with independent-particle optics (40 atoms, 90 k-points, 323 bands, k·p interpolation between the k-points, spin-polarised): 4.8 min on 16 vCPUs (AMD EPYC).", "r²SCAN+U single point with independent-particle optics (40 atoms, 90 k-points, 1 k-point for the optics, 80 empty bands, spin-polarised): 3.5 min on 16 vCPUs (AMD EPYC).", "Together these used 3.1 vCPU-hours."]}}